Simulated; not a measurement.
{"formula": "C10H8F3NO", "space_group": "P-1", "property": "effective masses", "method": {"name": "r²SCAN+rVV10 without spin–orbit coupling or phonons, as the bare bands' conductivity masses, averaged over each edge's carriers at 300 K", "program": "The DFT code and BoltzTraP2 26.3.1"}, "notes": ["A carrier's mass is the harmonic mean over directions.", "The distance to the next band is the least at one k-point, among the states within 0.1 eV of the edge.", "A density-of-states mass gives the effective density of states at 300 K, and can lie under the conductivity mass where a band isn't parabolic.", "Values are capped at 50 mₑ. A heavier mass is only rough, and the interpolation's noise can make it far too light.", "Coordinates of k are in the reciprocal axes of the conventional cell.", "The remaining notes are on the crystal's structure and ground state.", "In a crystal of molecules, the gap in r²SCAN+rVV10 was typically 35 to 45% narrower than by G₀W₀ in our tests."], "structure": {"cell": {"a": 6.415, "b": 7.39, "c": 9.689, "alpha": 73.28, "beta": 77.42, "gamma": 82.39}, "sites": [["C", "2i", 0.0488, 0.2257, 0.4882], ["C", "2i", 0.0894, 0.8057, 0.2156], ["C", "2i", 0.1145, 0.6478, 0.7211], ["C", "2i", 0.1145, 0.1209, 0.7327], ["C", "2i", 0.156, 0.7004, 0.4613], ["C", "2i", 0.1867, 0.1343, 0.5839], ["C", "2i", 0.226, 0.7161, 0.313], ["C", "2i", 0.2697, 0.6087, 0.5865], ["C", "2i", 0.2711, 0.2214, 0.2502], ["C", "2i", 0.2804, 0.2845, 0.0819], ["H", "2i", 0.0764, 0.5184, 0.8072], ["H", "2i", 0.143, 0.8189, 0.0995], ["H", "2i", 0.1785, 0.7442, 0.7649], ["H", "2i", 0.2211, 0.0506, 0.8081], ["H", "2i", 0.3017, 0.4568, 0.598], ["H", "2i", 0.3438, 0.0743, 0.5459], ["H", "2i", 0.3855, 0.6602, 0.2728], ["H", "2i", 0.422, 0.669, 0.5719], ["O", "2i", 0.4355, 0.1488, 0.2941], ["N", "2i", 0.0835, 0.2603, 0.334], ["F", "2i", 0.1176, 0.232, 0.0387], ["F", "2i", 0.2787, 0.4751, 0.0316], ["F", "2i", 0.4611, 0.2114, 0.0143]], "relaxed_in": "r²SCAN+rVV10", "starting_structure": "a measured one from the Crystallography Open Database"}, "values": {"electron_mass_mₑ": 3.6, "electron_masses_by_direction_mₑ": {"at 11° from [1−11]": 2.9, "at 9° from b": 3.2, "at 27° from the normal to the bc plane": 5.6}, "electron_density_of_states_mass_mₑ": 3.2, "effective_density_of_conduction_states_at_300_K_per_cm3": 1.4e+20, "conduction_bottom_at": "zone-boundary point k = (0.5, 0, 0)", "distance_to_the_next_conduction_band_eV": 0.38, "hole_mass_mₑ": 11, "hole_masses_by_direction_mₑ": {"at 10° from b": 6.3, "at 15° from the normal to the bc plane": 9.7, "normal to the ab plane": "over 50"}, "hole_density_of_states_mass_mₑ": 7.9, "effective_density_of_valence_states_at_300_K_per_cm3": 5.6e+20, "valence_top_at": "zone-boundary point k = (0.5, 0, 0)", "distance_to_the_next_valence_band_eV": 0.06}, "ground_state": {"method": "r²SCAN+rVV10", "program": "dft", "energy_above_hull_meV_per_atom": 288, "magnetic_order": "none"}, "notes_on_the_results": {"notes": ["Holes, whose edge lies at the zone-boundary point k = (0.5, 0, 0): 6.30 mₑ at 10° from b, 9.71 at 15° from the normal to the bc plane and 250 normal to the ab plane, with a harmonic mean of 11.3. Their density-of-states mass, with all bands and valleys, is 7.93 mₑ. At the edge's own wavevector, the next band lies 0.23 eV lower. Among the states within 0.1 eV of the edge, that vertical distance falls to about 0.06 eV.", "The remaining notes are on the crystal's structure and ground state.", "Its volume ends 11% smaller than in the measured structure from which it began. The calculation leaves out thermal and zero-point expansion."], "on_the_method": {"known_error": "We have no test on crystals of molecules or on bands as narrow as its electrons' and holes', whose masses depend strongly on the functional, and whose real carriers often hop as small polarons."}}, "run_times": {"this_property": ["r²SCAN+rVV10 single point with band energies, 4 runs (46 atoms, 24 k-points): from 14 s (bands at 284 k-points) to 19 s (bands at 71 k-points) on 16 vCPUs, summing to 66 s.", "BoltzTraP2, band interpolation and Boltzmann transport (46 atoms, 4 bands, 331 irreducible k-points): 3 s on 4 vCPUs (AMD EPYC).", "Together these used 18 vCPU-minutes."]}}